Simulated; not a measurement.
{"material": "Ti(0001) on LiTaO₃(11−20) (lithium niobate structure)", "family": "metal films on ceramics with which they would react", "design": {"metal": "Ti(0001)", "substrate": "LiTaO3(11-20)"}, "interface": "Ti(0001) on LiTaO₃(11−20) (lithium niobate structure)", "metal_structure": "hcp", "model": "A clean film on a clean face, at 0 K. It is strained to a common cell with at least six of its atoms to a layer, and never to a smaller one or a multiple of that, even where the two lattices match, so it usually meets the face at many different sites. The work of adhesion is the work to part them, or twice the metal's surface energy if that is less. The contact angle follows from it by the Young–Dupré equation.", "method": "r²SCAN+rVV10 with PAW, in the DFT code. The learned potential PET-MAD searched for the face's reconstruction and the film's placing, and DFT relaxed the lowest that it found, with the ceramic's lower half held and the film's outer layers rigid. There is no dipole correction. The search had left different reconstructions on the slab's top and its underside, and the film was laid on each. The first is the top's, and the second is the underside's, copied to the top. The work is counted from the more stable interface, which is the first, to the lower of the two bare slabs and of the two free films. The structures, the distances and the work before the sides relax are that interface's. The ceramic's surface energy is that of a slab with the lower of those two reconstructions on both sides, by r²SCAN+rVV10, with its own PAW datasets and a smooth cutoff centred on 540 eV. Each material's crystal, the ceramic's surface energy and the metal's were calculated once beforehand, and aren't among this design's timed runs. The crystals are from the DFT code, and a surface energy whose method isn't given above is from the DFT code.", "check_against_measurements": {"summary": "This method failed its check. On 45 pairs that would react, changes in the work of adhesion were 1.3 J/m² from those of liquid drops, mostly read at second hand, where 0.45 was allowed and predicting none gives 0.94. Under half of the large changes had the right sign. The drops' works were divided by 0.78, for temperature. A real drop lies on the products of its reaction, while this film lies on the unreacted crystal. The angle was not scored, and the height and any barrier are unchecked.", "properties": {}}, "warnings": ["There is no Hubbard U, and no spin unless the metal is a magnet, so electrons that pass to the oxide's cations are poorly described."], "caution": "Some of these results are doubtful; see the notes after them.", "work_of_adhesion_J_per_m2": 2.89, "work_to_part_J_per_m2": 2.89, "work_to_part_before_sides_relax_J_per_m2": 6.51, "work_to_part_by_PET_MAD_J_per_m2": null, "given_back_as_sides_relax_J_per_m2": null, "contact_angle_degrees": 78, "metal_surface_energy_J_per_m2": 2.4, "ceramic_surface_energy_mean_of_both_faces_J_per_m2": 1.48, "first_layer_above_highest_ceramic_atom_angstrom": 1.21, "first_layer_to_nearest_ceramic_atom": {"Ti–O": {"least_angstrom": 2.0, "mean_angstrom": 2.09, "film_atoms": 11, "film_atoms_near_the_least": 11, "near_means_within_angstrom": 0.35}, "Ti–Li": {"least_angstrom": 2.8, "mean_angstrom": 3.26, "film_atoms": 11, "film_atoms_near_the_least": 5, "near_means_within_angstrom": 0.35}, "Ti–Ta": {"least_angstrom": 2.77, "mean_angstrom": 3.04, "film_atoms": 11, "film_atoms_near_the_least": 9, "near_means_within_angstrom": 0.35}}, "in_the_top_angstrom_of_a_cell_of_the_bare_face": "3 O, 2 Li and 1 Ta, for the reconstruction under the film", "area_angstrom2": 81.3, "film_principal_strains": [0.037, -0.0401], "angle_as_laid_between_film_shortest_in_plane_bond_and_face_shortest_repeat_degrees": 13.1, "k_mesh": [4, 3, 1], "electron_barrier_with_HSE06_edges_eV": 1.0, "ceramic_HSE06_gap_on_its_mesh_eV": 5.5, "barrier_range_over_the_middle_atoms_eV": 0.94, "barrier_definition": "The bulk's HSE06 conduction edge, lined up on the electrostatic potential at the slab's middle atoms, less the slab's r²SCAN+rVV10 Fermi level. The range is the span of those atoms' line-ups. That span is between single sites of a thin, relaxed slab, and isn't the mean's error. In 173 test designs the innermost atoms alone moved the mean by at most about 0.25 eV.", "crystals": ["LiTaO₃ is indexed in R3c, with a = 5.116 Å, c = 13.763 Å, as DFT relaxed it. It started from the Crystallography Open Database's entry 2101846, which PET-MAD relaxed first."], "structure_relaxed_by_PET_MAD": {"cell_angstrom": [[-7.479, 0.0, 0.0], [-0.963, -10.87, 0.0], [0.0, 0.0, 29.922]], "elements": ["O", "O", "O", "O", "O", "O", "Li", "Li", "Li", "Li", "Ta", "Ta", "Ta", "Ta", "O", "O", "O", "O", "O", "O", "O", "O", "O", "O", "O", "O", "Li", "Li", "Li", "Li", "Ta", "Ta", "Ta", "Ta", "O", "O", "O", "O", "O", "O", "O", "O", "O", "O", "O", "O", "Li", "Li", "Li", "Li", "Ta", "Ta", "Ta", "Ta", "O", "O", "O", "O", "O", "O", "O", "O", "O", "O", "O", "O", "Li", "Li", "Li", "Li", "Ta", "Ta", "Ta", "Ta", "O", "O", "O", "O", "O", "O", "Ti", "Ti", "Ti", "Ti", "Ti", "Ti", "Ti", "Ti", "Ti", "Ti", "Ti", "Ti", "Ti", "Ti", "Ti", "Ti", "Ti", "Ti", "Ti", "Ti", "Ti", "Ti", "Ti", "Ti", "Ti", "Ti", "Ti", "Ti", "Ti", "Ti", "Ti", "Ti", "Ti", "Ti", "Ti", "Ti", "Ti", "Ti", "Ti", "Ti", "Ti", "Ti", "Ti", "Ti"], "positions_angstrom": [[-5.947, -5.289, 5.868], [-6.428, -10.724, 5.868], [-0.573, -0.55, 6.548], [-1.054, -5.984, 6.548], [-7.687, -3.07, 6.185], [-8.168, -8.505, 6.185], [-6.702, -1.518, 5.5], [-7.184, -6.953, 5.5], [-4.035, -0.266, 7.16], [-4.516, -5.701, 7.16], [-1.447, -2.094, 7.436], [-1.928, -7.529, 7.436], [-7.146, -4.715, 7.097], [-7.628, -10.15, 7.097], [-3.223, -1.953, 7.128], [-3.704, -7.388, 7.128], [-5.798, -0.723, 8.332], [-6.279, -6.158, 8.332], [-1.393, -3.904, 8.319], [-1.874, -9.339, 8.319], [-1.125, -1.261, 9.078], [-1.606, -6.696, 9.078], [-6.229, -3.633, 8.541], [-6.71, -9.068, 8.541], [-3.891, -4.957, 9.152], [-4.372, -10.392, 9.152], [-4.778, -2.41, 8.436], [-5.259, -7.844, 8.436], [-7.641, -2.754, 9.97], [-8.123, -8.188, 9.97], [-5.816, -5.142, 9.916], [-6.298, -10.577, 9.916], [-2.151, -4.906, 9.919], [-2.632, -10.341, 9.919], [-7.619, -4.917, 10.551], [-8.1, -10.352, 10.551], [-2.277, -3.256, 10.812], [-2.758, -8.691, 10.812], [-4.919, -1.283, 10.931], [-5.366, -6.718, 10.889], [-5.183, -4.006, 11.454], [-5.652, -9.429, 11.42], [-2.05, -0.491, 11.568], [-2.554, -5.926, 11.56], [-7.385, -2.222, 11.901], [-7.869, -7.668, 11.827], [-7.433, 0.104, 12.459], [-7.838, -5.317, 12.51], [-3.803, -0.023, 12.387], [-4.336, -5.515, 12.366], [-1.832, -2.283, 12.444], [-2.332, -7.678, 12.407], [-5.514, -2.409, 12.424], [-6.038, -7.811, 12.401], [-3.638, -2.192, 13.112], [-4.106, -7.664, 13.087], [-5.885, -0.714, 13.576], [-6.285, -6.111, 13.498], [-1.384, -3.825, 13.573], [-1.815, -9.239, 13.6], [-1.272, -1.098, 14.099], [-1.605, -6.614, 14.037], [-5.936, -3.329, 14.146], [-6.411, -8.795, 14.038], [-3.937, -4.951, 14.106], [-4.517, -10.359, 14.246], [-4.08, -2.613, 14.926], [-4.7, -8.106, 14.861], [-7.156, -1.93, 14.602], [-8.021, -8.065, 14.61], [-5.733, -5.06, 15.127], [-6.392, -10.475, 15.154], [-2.263, -5.048, 14.884], [-2.809, -10.347, 14.903], [-7.506, -4.688, 16.066], [-7.806, -9.325, 16.133], [-2.565, -3.429, 16.152], [-3.113, -8.495, 16.09], [-6.34, -1.2, 16.218], [-5.681, -7.014, 16.189], [-5.713, -11.84, 17.585], [-7.731, -13.831, 17.24], [-7.51, -16.702, 17.627], [-7.222, -19.526, 17.43], [-10.641, -12.715, 17.314], [-10.035, -15.76, 17.528], [-9.937, -18.879, 17.339], [-8.374, -10.842, 17.442], [-12.576, -14.865, 17.432], [-12.41, -17.686, 17.249], [-12.153, -20.706, 17.531], [-6.665, -10.354, 19.69], [-8.886, -12.461, 19.613], [-8.473, -15.296, 19.793], [-8.198, -18.33, 19.693], [-11.493, -11.429, 19.776], [-11.132, -14.289, 19.782], [-10.752, -17.375, 19.668], [-10.313, -20.288, 19.68], [-6.306, -13.432, 19.685], [-5.785, -16.335, 19.726], [-12.981, -19.172, 19.64], [-5.767, -11.904, 22.109], [-7.982, -13.881, 22.109], [-7.565, -16.845, 22.109], [-7.147, -19.81, 22.109], [-10.614, -12.892, 22.109], [-10.197, -15.857, 22.109], [-9.78, -18.822, 22.109], [-8.399, -10.916, 22.109], [-12.829, -14.869, 22.109], [-12.412, -17.833, 22.109], [-11.994, -20.798, 22.109], [-6.784, -10.587, 24.422], [-8.999, -12.563, 24.422], [-8.581, -15.528, 24.422], [-8.164, -18.492, 24.422], [-11.631, -11.575, 24.422], [-11.213, -14.539, 24.422], [-10.796, -17.504, 24.422], [-10.379, -20.468, 24.422], [-6.366, -13.551, 24.422], [-5.949, -16.516, 24.422], [-13.011, -19.48, 24.422]]}, "structure_relaxed_by_DFT": {"cell_angstrom": [[-7.479, 0.0, 0.0], [-0.963, -10.87, 0.0], [0.0, 0.0, 29.922]], "elements": ["O", "O", "O", "O", "O", "O", "Li", "Li", "Li", "Li", "Ta", "Ta", "Ta", "Ta", "O", "O", "O", "O", "O", "O", "O", "O", "O", "O", "O", "O", "Li", "Li", "Li", "Li", "Ta", "Ta", "Ta", "Ta", "O", "O", "O", "O", "O", "O", "O", "O", "O", "O", "O", "O", "Li", "Li", "Li", "Li", "Ta", "Ta", "Ta", "Ta", "O", "O", "O", "O", "O", "O", "O", "O", "O", "O", "O", "O", "Li", "Li", "Li", "Li", "Ta", "Ta", "Ta", "Ta", "O", "O", "O", "O", "O", "O", "Ti", "Ti", "Ti", "Ti", "Ti", "Ti", "Ti", "Ti", "Ti", "Ti", "Ti", "Ti", "Ti", "Ti", "Ti", "Ti", "Ti", "Ti", "Ti", "Ti", "Ti", "Ti", "Ti", "Ti", "Ti", "Ti", "Ti", "Ti", "Ti", "Ti", "Ti", "Ti", "Ti", "Ti", "Ti", "Ti", "Ti", "Ti", "Ti", "Ti", "Ti", "Ti", "Ti", "Ti"], "positions_angstrom": [[-5.947, -5.289, 5.868], [-6.428, -10.724, 5.868], [-0.573, -0.55, 6.548], [-1.054, -5.984, 6.548], [-7.687, -3.07, 6.185], [-8.168, -8.505, 6.185], [-6.702, -1.518, 5.5], [-7.184, -6.953, 5.5], [-4.035, -0.266, 7.16], [-4.516, -5.701, 7.16], [-1.447, -2.094, 7.436], [-1.928, -7.529, 7.436], [-7.146, -4.715, 7.097], [-7.628, -10.15, 7.097], [-3.223, -1.953, 7.128], [-3.704, -7.388, 7.128], [-5.798, -0.723, 8.332], [-6.279, -6.158, 8.332], [-1.393, -3.904, 8.319], [-1.874, -9.339, 8.319], [-1.125, -1.261, 9.078], [-1.606, -6.696, 9.078], [-6.229, -3.633, 8.541], [-6.71, -9.068, 8.541], [-3.891, -4.957, 9.152], [-4.372, -10.392, 9.152], [-4.778, -2.41, 8.436], [-5.259, -7.844, 8.436], [-7.641, -2.754, 9.97], [-8.123, -8.188, 9.97], [-5.816, -5.142, 9.916], [-6.298, -10.577, 9.916], [-2.151, -4.906, 9.919], [-2.632, -10.341, 9.919], [-7.619, -4.917, 10.551], [-8.1, -10.352, 10.551], [-2.277, -3.256, 10.812], [-2.758, -8.691, 10.812], [-4.924, -1.27, 10.911], [-5.347, -6.713, 10.857], [-5.18, -3.981, 11.403], [-5.654, -9.404, 11.384], [-2.031, -0.482, 11.551], [-2.561, -5.926, 11.536], [-7.399, -2.213, 11.873], [-7.877, -7.656, 11.797], [-7.459, 0.09, 12.438], [-7.806, -5.259, 12.582], [-3.812, -0.056, 12.301], [-4.347, -5.5, 12.342], [-1.831, -2.31, 12.459], [-2.326, -7.676, 12.41], [-5.54, -2.427, 12.454], [-6.055, -7.782, 12.406], [-3.65, -2.126, 13.081], [-4.099, -7.636, 13.072], [-5.94, -0.69, 13.528], [-6.24, -6.083, 13.434], [-1.414, -3.835, 13.554], [-1.843, -9.273, 13.568], [-1.277, -1.124, 14.106], [-1.6, -6.628, 14.016], [-5.97, -3.358, 14.077], [-6.43, -8.773, 14.004], [-3.9, -4.777, 14.002], [-4.542, -10.299, 14.104], [-3.993, -2.69, 14.873], [-4.67, -8.156, 14.814], [-7.146, -1.926, 14.601], [-8.077, -8.136, 14.616], [-5.516, -5.147, 15.142], [-6.323, -10.498, 15.096], [-2.281, -5.095, 14.933], [-2.866, -10.371, 14.864], [-7.352, -4.758, 16.089], [-7.748, -9.394, 16.099], [-2.371, -3.514, 16.188], [-3.016, -8.572, 16.029], [-6.195, -1.225, 16.157], [-5.585, -7.063, 16.117], [-5.572, -11.874, 17.524], [-7.564, -13.923, 17.108], [-7.39, -16.797, 17.64], [-7.113, -19.568, 17.366], [-10.493, -12.808, 17.372], [-9.887, -15.837, 17.568], [-9.808, -18.916, 17.337], [-8.268, -10.924, 17.421], [-12.489, -14.909, 17.382], [-12.259, -17.689, 17.121], [-11.996, -20.738, 17.527], [-6.527, -10.397, 19.645], [-8.725, -12.5, 19.568], [-8.318, -15.275, 19.726], [-8.087, -18.366, 19.662], [-11.369, -11.471, 19.717], [-11.017, -14.307, 19.751], [-10.631, -17.441, 19.616], [-10.155, -20.354, 19.653], [-6.169, -13.484, 19.63], [-5.605, -16.345, 19.682], [-12.853, -19.153, 19.57], [-5.651, -11.95, 22.041], [-7.866, -13.926, 22.041], [-7.448, -16.891, 22.041], [-7.031, -19.855, 22.041], [-10.498, -12.938, 22.041], [-10.08, -15.903, 22.041], [-9.663, -18.867, 22.041], [-8.283, -10.962, 22.041], [-12.712, -14.914, 22.041], [-12.295, -17.879, 22.041], [-11.878, -20.843, 22.041], [-6.667, -10.632, 24.354], [-8.882, -12.609, 24.354], [-8.465, -15.573, 24.354], [-8.047, -18.538, 24.354], [-11.514, -11.62, 24.354], [-11.097, -14.585, 24.354], [-10.679, -17.55, 24.354], [-10.262, -20.514, 24.354], [-6.25, -13.597, 24.354], [-5.832, -16.561, 24.354], [-12.894, -19.526, 24.354]]}, "notes_on_the_results": {"warnings": ["The ceramic's top, from which the height is taken, is at its highest O, and 0.29 Å above the bare face's. Of the atoms in its outer 1 Å, 6 of 8 O have risen by 0.16 to 0.43 Å, 2 of 4 Ta have risen by 0.14 to 0.18 Å, 2 of 8 O have sunk by 0.83 to 0.93 Å, 1 of 4 Ta has sunk by 0.11 Å and 4 of 4 Li have sunk by 0.41 to 0.65 Å. The rest have kept their heights within 0.1 Å.", "The film lies on a reconstruction that, when bare, is 0.20 J/m² above the other. The work to part assumes that the face has time to rebuild as it's bared, and would be 3.09 J/m² if it hadn't. A film that is laid cold may stay on the lower reconstruction, where it takes 2.69 J/m² to part.", "The face's reconstructions come from short searches, so the film or the bare face may prefer yet another.", "By PET-MAD's energies of known phases, these two would react, by 0.34 eV an atom. This is their contact before any new phase has grown."], "why_null": "work_to_part_by_PET_MAD_J_per_m2 and given_back_as_sides_relax_J_per_m2 weren't calculated for the slabs that give the work to part."}, "run_times": ["search of a film's placings with PET-MAD (124 atoms): 201 s on 16 vCPUs (AMD EPYC).", "r²SCAN+rVV10 relaxation of a slab, 6 runs (44 to 124 atoms): 37 to 1,900 s each on 16 vCPUs (AMD EPYC, Intel Xeon).", "r²SCAN+rVV10 single point of a bare slab, 2 runs (80 atoms): 85 to 141 s each on 16 vCPUs (Intel Xeon).", "r²SCAN+rVV10 single point of a bare film in the DFT code, 2 runs (44 atoms): 82 to 90 s each on 16 vCPUs (Intel Xeon).", "r²SCAN+rVV10 single point of a joined cell, 2 runs (124 atoms): 247 to 294 s each on 16 vCPUs (Intel Xeon).", "r²SCAN+rVV10 single point of a crystal (10 atoms): 14 s on 16 vCPUs (Intel Xeon).", "HSE06 single point of a crystal (10 atoms): 11 s on 16 vCPUs (AMD EPYC).", "search of a film's placings with PET-MAD (124 atoms): 146 s on 16 vCPUs (Intel Xeon).", "r²SCAN+rVV10 relaxation of a joined cell (124 atoms): 571 s on 16 vCPUs (Intel Xeon).", "r²SCAN+rVV10 relaxation of a bare slab, 3 runs (80 atoms): 225 to 3,085 s each on 16 vCPUs (Intel Xeon).", "r²SCAN+rVV10 relaxation of a bare film in the DFT code, 2 runs (44 atoms): 318 to 1,569 s each on 16 vCPUs (Intel Xeon)."]}